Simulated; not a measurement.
{"formula": "K2S2O6", "space_group": "P321", "property": "Bader charges", "method": {"name": "r²SCAN, with Bader's analysis of the density", "program": "our DFT code", "known_error": "In our tests on over 100 crystals, our DFT code's and VASP's mean charges of an element differed by 0.01 e in the median, and by about 0.3 e at most, in perchlorates, where our DFT code's match a calculation with all the electrons."}, "notes": ["A Bader charge is not an oxidation state: in a salt it's usually smaller, and in an alloy it also counts how the atoms share the space.", "Our own script averages the atoms' charges, and gives any maximum of the density on a bond between two like atoms of a non-metal or metalloid to those atoms.", "The remaining notes are on the crystal's structure and ground state.", "The gap in r²SCAN is typically 20 to 30% too narrow, by our tests."], "structure": {"cell": {"a": 9.767, "c": 6.305}, "sites": [["K", "3e", 0.2902, 0, 0], ["K", "3f", 0.616, 0, 0.5], ["S", "2c", 0, 0, 0.3261], ["S", "2d", "1/3", "2/3", 0.2378], ["S", "2d", "1/3", "2/3", 0.8942], ["O", "6g", 0.0257, 0.8702, 0.7345], ["O", "6g", 0.1672, 0.6005, 0.8382], ["O", "6g", 0.2073, 0.5088, 0.2984]], "relaxed_in": "r²SCAN", "starting_structure": "a measured one from the Crystallography Open Database"}, "values": {"mean_charges_e": {"K": 0.91, "S": 3.29, "O": -1.4}, "mean_basin_volumes_Å3": {"K": 20.1, "S": 5.7, "O": 18.6}}, "ground_state": {"method": "r²SCAN", "program": "our DFT code", "energy_above_hull_meV_per_atom": 27, "magnetic_order": "none"}, "notes_on_the_results": {"notes": ["The basins leave out 6% of the cell, where the density is under 0.001 electrons per bohr³."]}, "run_times": {"this_property": ["Our DFT code, r²SCAN single point with Bader charges (30 atoms, 72 k-points): 37 s on 4 vCPUs (AMD EPYC)."]}}